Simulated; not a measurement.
{"step": "SiHOCH(CH2N(CH3)2)(CH3)* → dmap* + SiH*", "abbreviations": {"dmap": "1-dimethylamino-2-propoxide, C5H12NO"}, "face": "NiSi(111)", "about": "Part of a network of reactions for the thermal atomic layer deposition of NiSi on itself. The slab was cut from the crystal at rev-vdW-DF2's lattice (a = 5.156, b = 3.364, c = 5.600 Å), and is 8.2 Å thick, with its lowest 57% of atoms held and Ni and Si outermost. In rev-vdW-DF2 it had the lowest surface energy, by only 1 to 3%, of 39 endings of 9 low-index faces that aren't polar, each in its smallest cell, at chemical potentials midway between those of the film's equilibria with its two neighbouring solids. In rev-vdW-DF2's tests of this slab with Cl, CO and an adatom, a finer k-mesh than the energies' moved an energy of adsorption by up to 0.01 eV (0.8%), a wider cell (where the site was the same) by 0.009 eV (0.7%), and more held layers by 0.03 eV (2.3%), where the percentages are of those energies' mean size.", "method": "Plane-wave PAW DFT in our DFT code. rev-vdW-DF2 made the structures and vibrations, from starts that learned potentials proposed, and r²SCAN+rVV10, optB88-vdW and RPBE are single points on those structures. optB88-vdW is close kin to rev-vdW-DF2, so their agreement shows little, and RPBE has no dispersion, so it binds large fragments too weakly. A star marks what is adsorbed. Each fragment is alone in its cell on a clean face, where a film that grows is crowded and rough. Energies are electronic, with no zero-point energy unless they say so. The slab is Ni42Si48, with its lowest 51 atoms held, in a cell of 1.16 nm² by 25 Å, with a dipole correction. Its k-mesh is 2×2 shifted for structures and 3×3 shifted for energies, which are extrapolated from a Gaussian smearing of 0.2 eV. Each energy had a search for lower electronic states. rev-vdW-DF2's also tested for a magnet, and the other methods have spin only where it found one. Wavenumbers are with the slab held still, so by the reduced mass the stretch of a bond to one of its atoms is too low, by up to about half where that atom is much the lighter. Reactants and products are each at their lowest found, and apart, from runs that aren't among those timed here. Atoms count as bonded within 1.22 times the sum of their covalent radii plus 0.1 Å, and hollows of different stacking aren't told apart.", "search": "The learned potential PET-MAD began 18 scans and 40 guesses with the bonds half made, and refined the lowest, which it also tried at 24 other places. Another learned potential climbed from 32 copies of the lowest tops. DFT tried 3 of the lowest paths, and a lower one may exist. Moves between sites and conformers are taken to be faster than the step. One calculator jumped between all these structures, which is the likely cause of any warning on its trajectory's energy.", "known_errors": ["Against 15 barriers of small molecules on Ru, Rh, Ir and NiAl, derived from measurements (three are those of functionals that match molecular beams, one of them RPBE), the mean absolute error was 0.41 eV (46% of the mean size) in rev-vdW-DF2, 0.50 (55%) in r²SCAN+rVV10, 0.35 (39%) in optB88-vdW and 0.16 (18%) in RPBE. On average rev-vdW-DF2 put the 7 from the gas 0.56 eV (77%) too low, the 5 splittings on the surface 0.29 eV (31%) too low and the 3 recombinations 0.28 eV (22%) too high. In rev-vdW-DF2, 29 differences between them of over 0.2 eV (0.87 on average) were 58% off, and 86% had the right sign. So rev-vdW-DF2 missed our pass mark (0.2 eV and 25%, with differences under 50% off and 85% right in sign). RPBE met it. Trends between faces are barely tested. No measured case had a halogen, a precursor or a large ligand, or was on Mo or a silicide.", "A random 162 steps were searched again on PET-MAD alone, about three times as hard and from another seed. In rev-vdW-DF2 its top was over 0.1 eV lower (about 14% of a typical barrier) in 24, and that much higher in 11. Only 10 of the lower ones were converged saddles that lead to the products, and those were at most 0.5 eV lower.", "As a test of the program alone, VASP made r²SCAN+rVV10 single points on the same structures for 1099 steps of smaller fragments without spin. Its barriers differed from our DFT code's by a mean 0.004 eV (0.6% of their mean size), and by at most 0.03."], "outcome": "The top is a saddle that was converged on DFT's forces, with a negative curvature along its mode. DFT relaxations from its two sides gave the structures before and after it. Those could stop at 0.05 eV/Å, so either may be a shelf and no true minimum.", "top_above_the_reactants_eV": {"rev-vdW-DF2": 0.02, "r²SCAN+rVV10": 0.01, "optB88-vdW": 0.01, "RPBE": 0.03, "range": "0.02 eV, of values near zero (0.01 eV without RPBE)"}, "reaction_energy_eV": {"rev-vdW-DF2": -0.98, "r²SCAN+rVV10": -1.07, "optB88-vdW": -1.0, "RPBE": -1.19, "range": "0.21 eV, 20% of their mean size (0.09 eV without RPBE)", "signs": "agree"}, "rates": {"about": "By transition-state theory, at kT/h over the highest in free energy of the top and the two sides, with no tunnelling, diffusion or count of equivalent paths. Where two fragments meet, a constant is per site, and is to be multiplied by both coverages. The adsorbate's atoms vibrate harmonically on a rigid slab, with imaginary modes and those under 50 cm⁻¹ raised to that, which understates the entropy of what is loosely bound.", "°C": [200, 300, 400], "forward": {"rev-vdW-DF2_zero_point_change_to_the_top_eV": -0.02, "rev-vdW-DF2_prefactor_over_the_top_at_300_°C_per_s": "2.9e+12", "log10_rate_constant_per_s": {"rev-vdW-DF2": [12.4, 12.4, 12.5], "r²SCAN+rVV10": [12.5, 12.5, 12.5], "optB88-vdW": [12.5, 12.5, 12.5], "RPBE": [12.3, 12.4, 12.4], "range": [0.2, 0.1, 0.1], "range_without_RPBE": [0.1, 0.1, 0.0]}}, "backward": {"rev-vdW-DF2_zero_point_change_to_the_top_eV": 0.0, "rev-vdW-DF2_prefactor_over_the_top_at_300_°C_per_s": "1.8e+12", "log10_rate_constant_per_s": {"rev-vdW-DF2": [1.7, 3.5, 4.8], "r²SCAN+rVV10": [0.8, 2.8, 4.2], "optB88-vdW": [1.5, 3.4, 4.7], "RPBE": [-0.7, 1.5, 3.1], "range": [2.4, 2.0, 1.7], "range_without_RPBE": [0.9, 0.7, 0.6]}}}, "in_rev-vdW-DF2": {"apart": {"SiHOCH(CH2N(CH3)2)(CH3)*": "N to 1 Si; O to 1 Si; Si to 1 Ni and 3 Si", "dmap*": "O to 1 Si; N to 1 Si", "SiH*": "Si to 2 Ni and 3 Si"}, "along_the_path": {"before": {"eV_against_the_top_on_the_structures_mesh": -0.02, "parting_O19–Si20_Å": 1.9, "bonded": "N to 1 Si; O to 1 Si; Si to 1 Ni and 3 Si"}, "top": {"eV_against_the_top_on_the_structures_mesh": 0.0, "parting_O19–Si20_Å": 2.15, "bonded": "N to 1 Si; O to 1 Si; Si to 1 Ni and 3 Si"}, "after": {"eV_against_the_top_on_the_structures_mesh": -0.04, "parting_O19–Si20_Å": 2.63, "bonded": "N to 1 Si; O to 1 Si; Si to 1 Ni and 3 Si"}}, "at_the_top": {"bonds_to_the_slab_Å": {"N10–Si(s)": [2.13], "O19–Si(s)": [1.79], "Si20–Si(s)": [2.33, 2.41, 2.6], "Si20–Ni(s)": [2.34]}, "own_bonds_Å": {"C1–C5": 1.52, "C5–C7": 1.52, "C7–N10": 1.5, "N10–C11": 1.49, "N10–C15": 1.49, "C5–O19": 1.44, "O19–Si20": 2.15, "Si20–H21": 1.51}, "bader_charge_e": -0.52, "bader_charges_e": {"C1": 0.01, "C5": 0.49, "C7": 0.27, "N10": -1.07, "C11": 0.27, "C15": 0.27, "O19": -1.36, "Si20": 0.94}, "work_function_eV": {"clean": 4.92, "with_it": 3.36}, "d_band_centre_of_the_bonded_atoms_when_clean_eV": -1.9, "largest_move_of_a_slab_atom_Å": 0.71, "wavenumbers_cm-1": "32 83 96 140 158 173 194 214 226 244 273 282 304 314 333 345 390 436 475 492 526 541 659 793 845 897 908 966 992 1049 1071 1076 1119 1156 1162 1212 1265 1303 1343 1354 1364 1383 1406 1418 1423 1426 1430 1437 1439 1453 2055 2908 2917 2922 2928 2939 2958 3010 3011 3018 3028 3042 3059", "structure_Å": "C1 0.00 0.00 3.03; H2 -0.92 -0.60 2.99; H3 0.12 0.38 4.06; H4 -0.12 0.85 2.35; C5 1.20 -0.86 2.66; H6 1.30 -1.65 3.42; C7 2.48 -0.04 2.62; H8 2.68 0.35 3.63; H9 2.36 0.83 1.94; N10 3.69 -0.80 2.16; C11 4.89 -0.02 2.59; H12 4.85 0.99 2.17; H13 5.80 -0.52 2.22; H14 4.91 0.03 3.69; C15 3.77 -2.14 2.80; H16 3.73 -2.02 3.90; H17 4.73 -2.60 2.52; H18 2.96 -2.78 2.45; O19 1.06 -1.57 1.42; Si20 0.20 -3.45 0.87; H21 0.06 -3.87 2.31; Si(s) 3.80 -0.99 0.05; Si(s) 0.62 -1.15 -0.26; Si(s) -0.91 -4.98 -0.63; Ni(s) -1.52 -2.52 -0.42; Si(s) 2.19 -3.87 -0.27"}}, "doubts": ["Some of these results are doubtful; see the notes after them."], "notes_on_the_results": {"doubts": ["SiHOCH(CH2N(CH3)2)(CH3)* moves an atom of the slab by 1.09 Å, so it doesn't simply lie on the face as that was cut.", "On a rigid slab the saddle has no imaginary mode, so its lowest one is left out of the rates."]}, "run_times": ["a search for a fragment's poses with the learned potential PET-MAD (111 atoms): 1,326 s on 16 vCPUs (Intel Xeon).", "a search for a step's saddles with the learned potential PET-MAD (111 atoms): 830 s on 16 vCPUs (AMD EPYC).", "rev-vdW-DF2 search for a saddle and its ends in our DFT code, with the learned potential PET-MAD choosing the steps, 2 runs (111 atoms): 526 to 770 s each on 16 vCPUs (AMD EPYC, Intel Xeon).", "rev-vdW-DF2 relaxation of a slab in our DFT code (90 atoms): 40 s on 16 vCPUs (AMD EPYC).", "rev-vdW-DF2 single point on a slab in our DFT code, with a search for lower electronic states, 3 runs (90 to 111 atoms): 27 to 377 s each on 16 vCPUs (AMD EPYC, Intel Xeon).", "r²SCAN+rVV10 single point on a slab in our DFT code, with a search for lower electronic states, 2 runs (90 to 111 atoms): 126 to 188 s each on 16 vCPUs (AMD EPYC).", "optB88-vdW single point on a slab in our DFT code, with a search for lower electronic states, 2 runs (90 to 111 atoms): 44 to 58 s each on 16 vCPUs (AMD EPYC).", "RPBE single point on a slab in our DFT code, with a search for lower electronic states, 2 runs (90 to 111 atoms): 29 to 43 s each on 16 vCPUs (AMD EPYC).", "searches for saddles and their ends with a learned potential, and not DFT (111 atoms): 22 s on one shared H100.", "rev-vdW-DF2 force constants of an adsorbate by finite differences in our DFT code, 4 runs (111 atoms): 722 to 1,014 s each on 16 vCPUs (Intel Xeon)."]}